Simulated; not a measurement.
{"formula": "CsFe2AuBr8", "space_group": "C2/m", "property": "magnetic ground state among collinear orders", "method": {"name": "r²SCAN+U+rVV10 (U = 2.5 eV on Fe)", "program": "dft", "known_error": "On oxides and halides with a U in our tests, it told rightly whether a magnet has a net moment or is an antiferromagnet in 158 of 184, missed measured ordered moments by 0.3 μB on average, and gave an order to 10 of 11 that really have none. Its competing phases and elements may have used any of our builds. Put on one zero, their energies agreed within 0.13 meV per atom in nine of ten, but about one magnetic run in fifty ended in another state."}, "notes": ["The moments are spins alone, and a site's is that within a sphere whose radius is about 0.4 of its atom's shortest bond.", "A label such as Br1 counts that element's sites, in the structure's order.", "The values with spin–orbit coupling rest on a further run, with no atom moved and the spins started along c. All the others leave it out.", "In our tests on five chlorides and bromides, the gap in r²SCAN with a U was up to 1.5 eV too narrow.", "With spin–orbit coupling a gap in r²SCAN+U+rVV10 is usually too narrow, so it needn't be nearer the real one than the gap without."], "caution": "Some of these results are doubtful; see the notes after them.", "structure": {"cell": {"a": 10.229, "b": 8.647, "c": 9.82, "beta": 107.84}, "sites": [["Cs", "2a", 0, 0, 0], ["Fe", "4i", 0.4073, 0, 0.7154], ["Au", "2c", 0, 0, 0.5], ["Br", "4i", 0.2342, 0, 0.4809], ["Br", "4i", 0.3123, 0, 0.9028], ["Br", "8j", 0.0469, 0.2829, 0.727]], "relaxed_in": "r²SCAN+U+rVV10 (U = 2.5 eV on Fe)", "starting_structure": "a calculated one from the Alexandria database"}, "values": {"magnetic_order": "antiferromagnetic", "kind_of_order_is_decided_in_this_method": true, "net_moment_μB_per_formula_unit": 0.0, "site_moments_μB": {"Fe": [3.86, -3.86], "Br1": [0.08, -0.08], "Br2": [0.13, -0.13], "Br3": [0.14, -0.14]}, "with_spin_orbit": {"sizes_of_spin_moments_μB": {"Fe": 3.85}}, "without_it_on_the_same_k_points": {"sizes_of_spin_moments_μB": {"Fe": 3.86}}, "list_of_orders": [{"order": "the ground state's order (spins opposed in none of the Fe–Fe pairs at 5.14 Å, none at 5.32 Å and all at 6.21 Å)", "energy_meV_per_magnetic_atom": -12.6}, {"order": "spins opposed in none of the Fe–Fe pairs at 5.14 Å, all at 5.32 Å and all at 6.21 Å", "energy_meV_per_magnetic_atom": -12.2}, {"order": "spins opposed in all of the Fe–Fe pairs at 5.14 Å, none at 5.32 Å and all at 6.21 Å", "energy_meV_per_magnetic_atom": -9.4}, {"order": "spins opposed in all of the Fe–Fe pairs at 5.14 Å, all at 5.32 Å and none at 6.21 Å", "energy_meV_per_magnetic_atom": -9.3}, {"order": "parallel spins", "energy_meV_per_magnetic_atom": 0}]}, "ground_state": {"method": "r²SCAN+U+rVV10", "program": "dft", "energy_above_hull_meV_per_atom": 103}, "notes_on_the_results": {"notes": ["By their coarse meshes of k-points, the list's energies can be several meV off.", "Spins are parallel out to 5.32 Å, and opposed in all of the Fe–Fe pairs at 6.21 Å and in all at 6.70 Å. The spins form alternating (010) layers, 4.3 Å apart.", "This is the lowest state found from 18 collinear starts. The list's distances and energies, per Fe, are from rougher runs with fewer k-points, on the structure relaxed from parallel spins. With the full k-points, and relaxed only where that promised a gain, this state lies 12.5 meV per Fe below parallel spins. Relaxing this order promised next to no gain, so its structure is the one to which the parallel start relaxed. The list leaves out further states, from −9.3 up."]}}